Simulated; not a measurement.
{"formula": "Ag3PdF6", "space_group": "P2_1/c", "property": "lattice thermal conductivity", "of": {"temperature_K": 300}, "method": {"name": "the phonons' Boltzmann equation with three-phonon, four-phonon and isotope scattering but none by spins, and wave-like tunnelling between branches, on forces from r²SCAN", "program": "The DFT code, phono3py 4.13 and FourPhonon 1.3, with our own scripts for the force constants", "known_error": "In our tests near 300 K, some in PBEsol, crystals that were too anharmonic for this method or had imaginary modes came out at 0.3 to 4 times the measured value."}, "notes": ["The crystal is taken as perfectly ordered, and any mixing of its elements on one kind of site, as in a solid solution, would usually lower the conductivity, and greatly if their masses differ widely.", "The forces are those of the ferromagnetic state that was calculated, at 0 K. Heat that the spins carry is left out, and so is their scattering of phonons. That scattering would lower the lattice's part, above all where the spins are disordered. In our test at 300 K, MnF₂, MnO and MnTe, and NiO and Fe₂O₃ with a U, came out at 0.7 to 1.4 times their measured conductivities, but Cr₂O₃ at 3.4 times.", "An element's sites are numbered in the order in which the structure lists them.", "Wavevectors q are in the reciprocal axes of the conventional cell.", "The remaining notes are on the crystal's structure and ground state.", "r²SCAN can choose the wrong magnetic order, or give one to a crystal that really has none."], "caution": "Some of these results are doubtful; see the notes after them.", "structure": {"cell": {"a": 5.717, "b": 6.164, "c": 9.746, "beta": 122.86}, "sites": [["Ag", "2a", 0, 0, 0], ["Ag", "4e", 0.214, 0.0645, 0.7463], ["Pd", "2d", 0.5, 0, 0.5], ["F", "4e", 0.1779, 0.1734, 0.4615], ["F", "4e", 0.227, 0.7155, 0.412], ["F", "4e", 0.4027, 0.0669, 0.275]], "relaxed_in": "r²SCAN", "starting_structure": "a calculated one from the Alexandria database"}, "values": {"conductivity_W_per_m_K": null}, "ground_state": {"method": "r²SCAN", "program": "dft", "energy_above_hull_meV_per_atom": 7, "magnetic_order": "ferromagnetic"}, "notes_on_the_results": {"notes": ["Those differ slightly, which adds to the error of any difference between the runs, and can by itself fail a check.", "The conductivity isn't settled, since at 300 K the calculated widths of its phonons are on average 18.8% of their frequencies, counting none as over 100%, and we trust this perturbation theory only up to 8%. The fitted force constants give no imaginary phonon.", "The solution itself came to 0.68 W/(m K), as a mean over directions. That and the figures below may be far off, and count as no values. In our tests, crystals that were too anharmonic mostly came out at 0.4 to 0.9 times their measured conductivities, but CuI at 4 times. The force constants were fitted to the forces in 70 randomly displaced supercells, with Born charges found by perturbation theory with PBEsol+U, on the crystal as relaxed in that, with a U of 3.5 eV on Pd.", "By direction, the solution came to 0.67 W/(m K) along a, 0.69 along b and 0.67 along c.", "The heat capacity is 2.63 MJ/(m³ K). In displacements as large as classical thermal motion's, the cubic forces are 28% of the harmonic ones. The strongest bonds set that figure, which says little of a loosely held atom. Over all the modes, most of which carry little heat, the phonons' widths are on average 18.8% of their frequencies. Four-phonon collisions make 25% of the scattering of those that carry the heat.", "Half of the heat is carried by phonons below 28 cm⁻¹, and nine tenths below 146, in a spectrum that reaches 514 and whose widest gap runs from 413 to 478. Half is carried by free paths of over 1.5 nm, in modes that hold 1.4% of the heat capacity. Half is carried by phonons that are faster than 1.2 km/s, and half by those that live longer than 1.1 ps. These medians follow whichever modes still carry the heat, so more scattering can raise them.", "By frequency, in steps of 50 cm⁻¹ from zero, the shares of the heat are 67, 17, 7, 2, 2 and 1%, with 5% above 300. By branch, counted from the lowest at each wavevector, the first 6 carry 22, 22, 11, 4, 4 and 3%, and the other 54 together 33%.", "These are the 8 modes with the largest shares of the heat on this mesh of 315 wavevectors, each with its number of equivalent wavevectors, its frequency, speed and lifetime, and their joint share: branch 1 at q = (0, 0, 1/5), ×2, 8 cm⁻¹, 1.9 km/s, 12 ps, 3.0%; branch 3 at q = (1/9, 0, 0), ×2, 25 cm⁻¹, 3.1 km/s, 4.1 ps, 2.8%; branch 3 at q = (0, 0, 1/5), ×2, 27 cm⁻¹, 3.1 km/s, 3.8 ps, 2.6%; branch 2 at q = (1/9, 0, 0), ×2, 11 cm⁻¹, 1.4 km/s, 16 ps, 2.1%; branch 2 at q = (0, 1/7, 0), ×2, 12 cm⁻¹, 1.5 km/s, 13 ps, 2.1%; branch 3 at q = (1/9, 0, −1/5), ×2, 25 cm⁻¹, 3.1 km/s, 3.0 ps, 2.0%; branch 2 at q = (1/9, 1/7, 0), ×4, 16 cm⁻¹, 1.5 km/s, 7.3 ps, 2.0%; branch 1 at q = (1/9, 1/7, 0), ×4, 9 cm⁻¹, 1.3 km/s, 8.4 ps, 1.9%. The modes nearest Γ also stand for the longer waves that the mesh misses, so their shares, and those of the lowest frequencies, depend on the mesh. The four-phonon rates are sampled at random, so the lifetime and share of a mode that is scattered mostly that way can be far off.", "It would be 13% higher without four-phonon scattering, the same with one isotope of each element, and the same by relaxation times, which treat every collision as resisting the flow. Tunnelling between modes gives 66% of it, or 0.45 W/(m K), which is left out of the shares of the heat above. Our own correction for the longest sound waves, which phono3py's mesh samples poorly, gives 5% of the conductivity. In grains of 100 nm, whose walls scatter every phonon, it is 0.67 W/(m K), or 99% as much. That includes 0.45 W/(m K) of tunnelling, which was calculated again with the walls' scattering added to the modes' widths. Of the heat in those grains, tunnelling aside, half is carried below 31 cm⁻¹ and nine tenths below 154, and the lowest three branches carry 53%. With tunnelling, the conductivity within such a grain is 0.66 W/(m K) along a, 0.67 along b and 0.66 along c. Tunnelling isn't calculated again for the mean values without four-phonon scattering and with one isotope of each element, but is held at 0.45 W/(m K).", "By the fitted force constants, the lowest optical mode at Γ is 31 cm⁻¹, with 60% of its kinetic energy on Ag (42% on Ag2 and 17% on Ag1), 21% on Pd and 20% on F; and the lowest mode of the waves that double the cell, at q = (1/2, 0, 0), is 5 cm⁻¹, with 71% of its kinetic energy on Ag (38% on Ag1 and 33% on Ag2) and 29% on F (13% on F2 and 12% on F3). Under 40 cm⁻¹ the fit can be off by tens of cm⁻¹, and can hide a weak instability. A mode can be low because its atoms are heavy, so these shares needn't show which atom is held most loosely.", "At 300 K its phonons are strongly damped. Heat then also shifts their frequencies, which is left out, and can change the value by a third or more.", "In its harmonic spectrum, by frozen waves, a mode at Γ or on the zone's boundary is too soft, beside the calculation's noise, to be sure of its frequency or that it's real.", "The remaining notes are on the crystal's structure and ground state.", "Without a U, the gap in r²SCAN of a compound with moments on an open d shell can be several times too narrow."]}, "run_times": {"this_property": ["Drawing of randomly displaced supercells: 3 s on 4 vCPUs (Intel Xeon).", "r²SCAN single point, 74 runs (spin-polarised): from 52 s (60 atoms, 3×3×3 k-mesh) to 5.7 min (100 atoms, 18 k-points) on 16 vCPUs (Intel Xeon), summing to 3.6 h.", "PBEsol+U single point, 7 runs (20 atoms, spin-polarised): from 15 s (24 k-points, light settings) to 31 s (36 k-points) on 4 vCPUs (Intel Xeon), summing to 2.2 min.", "PBEsol+U single point, 2 runs (20 atoms, spin-polarised): 27 s (140 k-points) and 30 s (192 k-points) on 16 vCPUs (Intel Xeon).", "PBEsol+U search for the lowest filling of the orbitals, 2 runs (20 atoms, 12 k-points, spin-polarised, light settings): 13 s to 1.8 min each on 4 vCPUs (Intel Xeon).", "PBEsol+U relaxation (20 atoms, 72 k-points, spin-polarised, 7 steps): 30 s on 16 vCPUs (Intel Xeon).", "PBEsol+U single point (20 atoms, 24 k-points, spin-polarised, light settings): 18 s on 4 vCPUs (Intel Xeon).", "PBEsol+U single point with band energies, 2 runs (20 atoms, 140 k-points, spin-polarised): 31 s (bands at 48 k-points) and 91 s (bands at 149 k-points) on 16 vCPUs (Intel Xeon).", "PBEsol+U DFPT permittivity and Born charges with their ground state (20 atoms, 140 k-points, further k-points of its own for the field's response, spin-polarised): 2.9 min on 16 vCPUs (Intel Xeon).", "phono3py and FourPhonon, phonon Boltzmann transport with three-phonon scattering and randomly sampled four-phonon processes, after a fit of force constants to given forces (20 atoms, 315 three-phonon q-points): 4.6 min on 16 vCPUs (Intel Xeon).", "Together these used 60 vCPU-hours."]}}